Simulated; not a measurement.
{"formula": "Rb2AgBrCl3", "space_group": "Amm2", "property": "orbital make-up of the electronic states", "method": {"name": "r²SCAN+rVV10, with Löwdin's projections of the states", "program": "our DFT code", "known_error": "In our tests on 61 crystals, our DFT code and VASP agreed within 0.05 eV on a centre and 1 point on a share nine times in ten, but another choice of orbitals often changes a share by 10 to 60% of itself, and typically moves a centre by 0.1 eV, or by 0.3 for an early metal's d and 0.7 for a metal's p."}, "notes": ["Our DFT code projects the states on free atoms' orbitals, made orthogonal by Löwdin's method, and our own script averages over energy, so counts and shares are approximate.", "A shell's centre is the mean energy of the middle 80% of its filled states, over all its element's atoms, and its marks are the means around their 10% and 90% points. Its count includes its share of the bonds, so a formally empty shell has one too.", "Energies are from the valence-band top, and states are counted down to −12 eV, or −17 for Rb 4p, Br 4p and Cl 3p. A shell may have gaps between its marks, so its centre is a mean and needn't be a level. Weight in a distant band can pull a mark far out, and the centre too.", "The shares of the highest filled and the lowest empty state are means over any states that are degenerate with them. Those within 0.3 eV can differ, since a flatter band nearby can outweigh that state.", "The rest of the states lies in shells that aren't named, such as most elements' outer s, or in no orbital, as between the atoms. Most metals' empty p shells aren't projected on, so their neighbours' counts and shares take in part of that weight.", "These states are calculated without spin–orbit coupling, which would split Br 4p and Rb 4p.", "The remaining notes are on the crystal's structure and ground state.", "Without a U, the gap in r²SCAN+rVV10 of a compound with moments on an open d shell can be several times too narrow.", "r²SCAN+rVV10 can choose the wrong magnetic order, or give one to a crystal that really has none."], "structure": {"cell": {"a": 4.204, "b": 10.802, "c": 10.275}, "sites": [["Rb", "4d", 0, 0.2394, 0], ["Ag", "2b", 0.5, 0, 0.2535], ["Br", "2b", 0.5, 0, 0.5029], ["Cl", "2b", 0.5, 0, 0.0138], ["Cl", "4e", 0.5, 0.2258, 0.2521]], "relaxed_in": "r²SCAN+rVV10", "starting_structure": "a calculated one from the Open Quantum Materials Database"}, "values": {"filled_shells": {"Rb 4p": {"electrons_per_atom": 6.0, "centre_eV": -9.46, "lower_mark_eV": -9.6, "upper_mark_eV": -9.4}, "Ag 4d": {"electrons_per_atom": 9.5, "centre_eV": -3.7, "lower_mark_eV": -4.7, "upper_mark_eV": -1.8}, "Br 4p": {"electrons_per_atom": 5.5, "centre_eV": -1.63, "lower_mark_eV": -3.4, "upper_mark_eV": -0.8}, "Cl 3p": {"electrons_per_atom": 5.6, "centre_eV": -2.15, "lower_mark_eV": -3.9, "upper_mark_eV": -1.3}}, "shares_within_0.3_eV_of_the_valence_band_top_percent": {"Cl 3p": 49, "Ag 4d": 27, "Br 4p": 23, "the rest": 2}, "shares_within_0.3_eV_of_the_conduction_band_bottom_percent": {"Cl 3p": 46, "Ag 4d": 31, "Br 4p": 21, "the rest": 2}, "shares_of_the_highest_filled_state_percent": {"Cl 3p": 49, "Ag 4d": 25, "Br 4p": 24, "the rest": 1}, "shares_of_the_lowest_empty_state_percent": {"Cl 3p": 45, "Ag 4d": 32, "Br 4p": 21, "the rest": 2}}, "ground_state": {"method": "r²SCAN+rVV10", "program": "our DFT code", "energy_above_hull_meV_per_atom": 52, "magnetic_order": "antiferromagnetic"}, "notes_on_the_results": {"notes": ["The highest energy at which Rb 4p holds most of the states is −9.32 eV, and the next band begins 4.10 eV above that."]}, "run_times": {"this_property": ["Our DFT code, r²SCAN+rVV10 single point with density of states (14 atoms, 5×5×5 k-mesh, 9×9×9 k-mesh for the density of states, spin-polarised): 4.8 min on 16 vCPUs (Intel Xeon)."]}}